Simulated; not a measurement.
{"formula": "Mg3HgS4", "space_group": "Pmn2_1", "property": "point defect", "of": {"defect": "Mg vacancy", "site": ["Mg", "4b", 0.2501, 0.6662, 0.0005]}, "method": {"name": "r²SCAN supercell at one k-point, searched from several starting structures in PBEsol, corrected for its size, and set against HSE06's band edges", "program": "VASP 6.6.1, with our DFT code for the band edges and the permittivity, and pydefect 0.10.1 for the correction", "known_error": "This sort of defect wasn't checked systematically, but donors' levels deeper than 0.1 eV were 0.4 eV from measured ones on average, and anion vacancies' 0.6 eV, and localised holes were up to 0.8 eV too deep; formation energies were 0.5 eV off for Schottky and Frenkel pairs, nearly all in halides, and a like calculation of neutral oxygen vacancies was 0.8 eV off."}, "notes": ["The remaining notes are on the crystal's structure and ground state.", "The gap in r²SCAN is typically 20 to 30% too narrow, by our tests."], "caution": "Some of these results are doubtful; see the notes after them.", "values": {"host_band_gap_eV": 3.22, "stable_charges": [3, 2, -1, -2], "further_charges_may_be_stable": true, "transition_levels": [{"charges": "+3/+2", "above_valence_band_eV": 0.32, "below_conduction_band_eV": 2.9}, {"charges": "+2/-1", "above_valence_band_eV": null, "below_conduction_band_eV": null}, {"charges": "-1/-2", "above_valence_band_eV": 1.76, "below_conduction_band_eV": 1.46, "kind": "hole localised at the defect"}], "formation_energy_with_fermi_level_at_valence_band_top_eV": {"+4": -0.11, "+3": -0.11, "+2": 0.21, "+1": 1.65, "0": 2.61, "-1": 3.78, "-2": 5.54}, "formation_energy_with_fermi_level_in_mid_gap_eV": 2.17, "growth_for_these_energies": {"favours_the_defect": "most", "chemical_potentials_from_elements_at_0_K_eV": {"Mg": -3.35}, "in_equilibrium_with": ["the phases into which the crystal would decompose, in its place", "elemental S", "solid MgS from the Materials Project"]}, "opposite_growth": {"chemical_potentials_from_elements_at_0_K_eV": {"Mg": -2.87}, "in_equilibrium_with": ["the phases into which the crystal would decompose, in its place", "elemental Hg", "solid HgS from the Materials Project", "solid MgS from the Materials Project"], "adds_to_formation_energy_eV": 0.48}, "unpaired_electrons": {"+3": 1, "+2": 0, "-1": 1, "-2": 0}, "capture_of_a_carrier": {"charge_before": -1, "captures": "electron", "zero_phonon_line_eV": 1.46, "relaxation_energy_eV": 0.7, "mean_phonon_energy_meV": 28, "huang_rhys_factor": 25.2, "classical_barrier_to_nonradiative_capture_eV": 0.2, "emission_peak_if_radiative_eV": 0.75, "emission_width_at_300_K_eV": 0.47}}, "structure": {"cell": {"a": 8.114, "b": 7.025, "c": 6.585}, "sites": [["Mg", "2a", 0, 0.1684, 0], ["Mg", "4b", 0.2501, 0.6662, 0.0005], ["Hg", "2a", 0, 0.8333, 0.4975], ["S", "2a", 0, 0.1791, 0.6277], ["S", "2a", 0, 0.8351, 0.1064], ["S", "4b", 0.2413, 0.3389, 0.1282]], "relaxed_in": "r²SCAN", "starting_structure": "a calculated one from the Alexandria database"}, "ground_state": {"method": "r²SCAN", "program": "our DFT code", "energy_above_hull_meV_per_atom": 29, "magnetic_order": "none"}, "notes_on_the_results": {"notes": ["Charges from +4 to −2 were calculated, in a supercell of 48 atoms whose images lie 9.6 Å apart. There, at one mean-value k-point, away from Γ, VASP relaxed 53 defect structures with PBEsol, and then, with r²SCAN, the best at each charge that the defect held. A relaxation stops, often at its first step in the second functional, once it is predicted to gain under 4 meV more in the first or 8 meV in the second, and that gain is counted. One that runs out of steps may have up to 50 meV left. The size correction (after Kumagai and Oba) uses a static permittivity of 8.0 to 8.7 by axis. Of two sites it is on the one that is lowest at a charge of −2, by 0.01 eV in PBEsol. Its other charges were started only there, and on another site its levels may differ.", "Aligned by the mean electrostatic potential, HSE06's valence-band top lies 0.41 eV below r²SCAN's, and its conduction-band bottom 0.14 eV above r²SCAN's, whose gap is 2.67 eV with the supercell's settings. These values leave out spin–orbit coupling, which hardly changes the ground state's gap. Unless it is said below, a deep level stays put while those edges move, so its depth changes by that edge's shift.", "The level (+2/−1) isn't settled, since if the localised hole comes out too deep, it comes out too near the valence band. The crossing (+2/−2) doesn't depend on that, and lies 1.33 eV above the valence-band top. At the level (−1/−2) the hole is localised on a single S (one with 1 Hg and 2 Mg neighbours). Its energy is taken from the orbital that it empties, in the distorted cell with that orbital filled, since r²SCAN would spread it out, and moves with the valence-band top from r²SCAN to HSE06.", "At a charge of −2, its 4 nearest S (at first 2.45 Å away) move about 0.05 Å inwards. At a charge of +2, one S atom nearby moves 2.3 Å, into the empty site, and then has 2 S at 2.09 Å. At a charge of +3, with one unpaired electron and 77% of the atoms' spin on two S, one S atom nearby moves 2.5 Å, into the empty site, and then has 2 S at 2.06 Å. At a charge of −1 the defect has the localised hole. 78% of its orbital is on one S. The S's 2 bonds to Mg, of 2.39 Å, lengthen by 0.09 Å, and its bond to Hg, of 2.45 Å, lengthens by 0.20 Å. The S moves 0.35 Å relative to those neighbours.", "At a charge of +4 it or the atoms near it can rearrange, but the best such structure that was found misses being stable by 0.00 eV where it comes nearest: one S atom nearby moves 2.6 Å, into the empty site, and then has 3 S at 2.07 to 2.11 Å.", "These energies put the crystal 29 meV per atom above its competing phases of other formulas, which is within the functional's error, so it is taken as level with them, which narrows the chemical potentials' range or fixes them.", "At a charge of −1 the defect can capture an electron from the conduction-band bottom, which frees 1.46 eV. The atoms then move, by 6.9 amu^½ Å in mass-weighted distance, and give 0.70 eV to phonons, so the emission peaks at 0.75 eV. Of that relaxation, 0.22 eV is the correction for the cell's size, mostly for the ions' polarisation beyond it. The motion and its forces are only those within the cell. By the forces that set off that motion, the phonons' mean energy is 28 meV, and so the Huang–Rhys factor is 25. That makes the band 0.33 eV wide at half its height in the cold, and 0.47 eV at 300 K. The two states' parabolas cross 0.20 eV up, which is the classical barrier to capture without light. Any error in HSE06's gap passes into these energies. Stiff modes rule the phonons' mean energy, so the Huang–Rhys factor is a lower bound. In our tests in GaN, this method's emission peaks were 0.15 to 0.9 eV too low.", "At a charge of +4, +2 and 0 at least one starting structure didn't settle, or rearranged the whole cell, and is left out. At a charge of 0 or above, the vacancy's holes can bond the anions around it in many ways. So further starting structures brought those anions together, or moved one towards the empty site. The most promising new structures, if any, were also relaxed in r²SCAN, and count where it finds them clearly lower. A still lower one isn't ruled out.", "By this method a hole also traps itself in the perfect crystal, by 0.28 eV, so no more than the rest of its depth binds it to the defect.", "These numbers aren't settled, and are only for information. Counted from the valence-band top, the runs put the level (+2/−1) at 1.19 eV.", "With the Fermi level less than 0.04 eV above the valence-band top, or less than 0.45 eV below the conduction-band bottom, its energy is below zero, so it would form until it had pushed the Fermi level back.", "The size correction reaches 2.5 eV, so the energy at a charge of +4 is less sure. The level (+3/+2) lies inside r²SCAN's own valence band, and would leave the gap if it moved with that edge to HSE06's. By this method, the last hole at a charge of +3 is bound hardly more deeply, if at all, than one that traps itself in the perfect crystal, which gains 0.28 eV with its self-interaction avoided. So it may belong or pass to the host, and that charge may not be stable. Only the nearest neighbours are listed, so longer bonds may be left out. HSE06 often makes so wide a gap too narrow, by a few tenths of an eV or, in the widest, by over 2 eV, so levels may lie further from one edge or both than is given, and one just inside the true gap may be missed. The edges' error also passes into the formation energies of charged states, and of those with a shallow or localised carrier."]}, "run_times": {"this_property": ["Our DFT code, r²SCAN single point (16 atoms, 36 k-points): 15 s on 4 vCPUs (AMD EPYC).", "Our DFT code, HSE06 single point (16 atoms, 36 k-points): 96 s on 16 vCPUs (AMD EPYC).", "Our DFT code, r²SCAN single point with band energies (16 atoms, 54 k-points, bands at 4 k-points): 17 s on 4 vCPUs (AMD EPYC).", "Our DFT code, r²SCAN DFPT Γ-point phonons, permittivity and Born charges with their ground state (16 atoms, 48 k-points, further k-points of its own for the field's response): 66 s on 16 vCPUs (AMD EPYC).", "pydefect, finite-size charge corrections, 57 runs: 2 to 3 s each on 4 vCPUs, summing to 2.1 min.", "Its runs, timed or not, include those on the perfect crystal, and any on an element, but not those behind its hull of competing phases."]}}